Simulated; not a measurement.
{"formula": "ErNiGa2", "space_group": "Cmcm", "property": "plasma frequency and Fermi velocity", "method": {"name": "r²SCAN", "program": "Our DFT code and BoltzTraP2 26.3.1", "known_error": "In our tests on 28 metals, its plasma frequencies missed the measured ones by 13% in the median and were mostly too high, most of all in the magnets Fe and FeSn, at 1.7 and 2.6 times the measured."}, "notes": ["BoltzTraP2 interpolated the bands from 684 irreducible k-points. The sums over the Fermi surface are at 300 K, without spin–orbit coupling. The plasma frequency is Drude's, unscreened. All electrons are taken to have one mean free path λ, which isn't calculated. Correlations that make electrons heavier are left out.", "The remaining notes are on the crystal's structure and ground state.", "Er is calculated as trivalent, with its 4f electrons held in the core, so their moment and levels are left out. Its PAW file is pslibrary's, regenerated with an added f projector that was set by agreement with VASP."], "caution": "The crystal's structure or ground state is in some doubt; see the notes after the results.", "structure": {"cell": {"a": 4.077, "b": 9.922, "c": 6.57}, "sites": [["Er", "4c", 0, 0.0725, 0.25], ["Ni", "4c", 0, 0.7904, 0.25], ["Ga", "8f", 0, 0.3562, 0.054]], "relaxed_in": "r²SCAN", "starting_structure": "a calculated one from the Materials Project"}, "values": {"plasma_frequency_eV": 4.07, "rms_fermi_velocity_1e5_m_per_s": 5.37, "resistivity_times_mean_free_path_1e-16_ohm_m2": 16.9, "lowest_plasma_frequency_eV": 3.3, "highest_plasma_frequency_eV": 4.89, "resistivity_times_mean_free_path_along_best_axis_1e-16_ohm_m2": 11.8, "resistivity_times_mean_free_path_along_worst_axis_1e-16_ohm_m2": 22.7}, "ground_state": {"method": "r²SCAN", "program": "our DFT code", "energy_above_hull_meV_per_atom": 0, "magnetic_order_without_4f_moments": "none"}, "notes_on_the_results": {"notes": ["The plasma frequency is 4.89 eV along a, 3.87 along b and 3.30 along c, with a root mean square of 4.07. On their own k-mesh, these sums have 0.37 states per eV and atom at the Fermi level.", "The resistivity times λ is 11.8 × 10⁻¹⁶ Ω m² along a, 20.5 along b and 22.7 along c, with a harmonic mean of 16.9.", "The remaining notes are on the crystal's structure and ground state.", "Learned potentials relaxed some other structures of this formula and put them higher, and DFT didn't calculate them, so one may still be lower."]}, "run_times": {"this_property": ["Our DFT code, r²SCAN single point with band energies (8 atoms, 320 k-points, bands at 108 k-points): 30 s on 4 vCPUs (Intel Xeon).", "Our DFT code, r²SCAN single point with band energies, 4 runs (8 atoms, 320 k-points): from 10 s (bands at 320 k-points) to 13 s (bands at 264 k-points) on 16 vCPUs (AMD EPYC), summing to 46 s.", "BoltzTraP2, band interpolation and Boltzmann transport, 3 runs (8 atoms, 5 bands): from 4 s (108 irreducible k-points) to 5 s (684 irreducible k-points) on 4 vCPUs (AMD EPYC), summing to 13 s.", "Together these used 15 vCPU-minutes."]}}